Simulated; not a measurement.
{"formula": "Ce2AgBr8", "space_group": "C2/m", "property": "relaxed structure and formation energy", "method": {"name": "r²SCAN+rVV10", "program": "dft", "known_error": "On layered crystals in our tests, it missed measured formation enthalpies by 0.08 eV per atom and volumes by 1.9% on average. Its competing phases and elements may have used any of our builds. Put on one zero, their energies agreed within 0.13 meV per atom in nine of ten, but about one magnetic run in fifty ended in another state."}, "notes": ["A learned potential took the relaxation's first steps, and DFT finished it. No distortion of lower symmetry was looked for, except any that an order of spins or orbitals brings, so the crystal may be unstable against one.", "The hull is built from a list of measured and predicted phases of these elements, in the same method. Most of those were relaxed by a learned potential and then loosely by DFT, which in a few left the potential's cell as it was.", "In our tests the cohesive energies of 22 transition metals missed by 0.4 eV per atom on average, and a compound carries its elements' errors in proportion.", "The states at the Fermi level are averaged over about 0.1 eV.", "A label such as Br1 counts that element's sites, in the structure's order.", "The formation energy is relative to fcc Ag, fcc Ce and solid Br₂.", "Our list of phases has no other structure of this formula, so none was compared.", "r²SCAN leaves the 4f electron of trivalent Ce at the Fermi level, which can make an insulator a metal. A partly filled 4f shell has several states in r²SCAN, and a calculation can end in one that is up to 0.1 eV per atom above the lowest.", "Without a U, r²SCAN+rVV10 can turn an insulating oxide or halide with moments into a metal.", "r²SCAN+rVV10 can give a metal moments that are too large, or that the real one lacks, and can choose the wrong order.", "The moment on Ce is the spin alone, without the orbital moment, which opposes the spin and is usually larger."], "caution": "Some of these results are doubtful; see the notes after them.", "values": {"formation_energy_eV_per_atom": -1.658, "energy_above_hull_meV_per_atom": 17, "cohesive_energy_eV_per_atom": 3.81, "band_gap_eV": 0.0, "states_at_fermi_level_per_eV_per_atom": 0.91, "unenhanced_sommerfeld_coefficient_mJ_per_K2_per_mol_of_atoms": 2.14, "density_g_per_cm3": 5.22, "volume_Å3_per_atom": 29.69, "magnetic_order": "ferromagnetic", "kind_of_order_is_decided_in_this_method": false, "net_moment_μB_per_formula_unit": 1.0, "dimensions_of_bonding": 2, "is_polar": false, "nearest_neighbours_Å": {"Ag–Br": 2.7, "Ce–Br": 2.89}, "neighbours": {"Ag": "6 Br (4 at 2.70 and 2 at 3.10 Å) [AgBr₆ octahedron, uneven bonds, angles 80 to 100°]", "Ce": "8 Br at 2.89 to 3.21 Å", "Br1": "2 Ce at 2.89 Å (91° apart)", "Br2": "2 Ce at 3.00 Å and 1 Ag at 3.10 Å", "Br3": "3 Ce (2 at 3.03 and 1 at 3.21 Å)", "Br4": "2 Ag at 2.70 Å (99° apart) and 1 Ce at 3.11 Å"}, "lowest_mixture_of_other_formulas": [{"formula": "CeBr3", "space_group": "P6_3/m", "share_of_atoms": 0.485, "formation_energy_eV_per_atom": -2.185, "structure_is_from": "the Materials Project"}, {"formula": "CeBr4", "space_group": "I4_1/a", "share_of_atoms": 0.303, "formation_energy_eV_per_atom": -1.754, "structure_is_by_analogy": true}, {"formula": "Ag3Br4", "space_group": "C2/m", "share_of_atoms": 0.212, "formation_energy_eV_per_atom": -0.397, "structure_is_by_analogy": true}], "energy_above_that_mixture_meV_per_atom": 17}, "structure": {"cell": {"a": 19.344, "b": 4.111, "c": 8.221, "beta": 87.75}, "sites": [["Ag", "2a", 0, 0, 0], ["Ce", "4i", 0.3342, 0, 0.6971], ["Br", "4i", 0.0946, 0, 0.4908], ["Br", "4i", 0.159, 0, 0.0376], ["Br", "4i", 0.2798, 0, 0.3334], ["Br", "4i", 0.4885, 0, 0.7901]], "relaxed_in": "r²SCAN+rVV10", "before_relaxation": {"source": "a calculated one from the Alexandria database", "space_group": "C2/m", "cell": {"a": 20.624, "b": 4.112, "c": 8.694, "beta": 92.5}, "sites": [["Ag", "2a", 0, 0, 0], ["Ce", "4i", 0.34, 0, 0.688], ["Br", "4i", 0.1018, 0, 0.4955], ["Br", "4i", 0.153, 0, 0.0621], ["Br", "4i", 0.2695, 0, 0.3425], ["Br", "4i", 0.4795, 0, 0.7887]]}}, "notes_on_the_results": {"notes": ["Through its 6 Br, Ag shares edges with 2 Ag and 4 Ce. Through its 8 Br, Ce shares faces with 2 Ce, and edges with 2 Ag and 2 Ce.", "The strongest bonds, judged by their lengths, form layers, and the shortest contact between those is Br–Br at 3.66 Å.", "The magnetic order is undecided, since the lowest states are too close to rank with confidence.", "Any gap is under 0.05 eV. Its Fermi level lies about 0.2 eV below a gap of about 0.6 eV, with 1 hole between them for every 11 atoms."]}, "run_times": {"relaxation_and_ground_state": ["The learned potential PET-MAD, first guess at the structure, which DFT may not use (11 atoms): 16 s on 4 vCPUs (AMD EPYC).", "r²SCAN+rVV10 single point (11 atoms, 36 k-points, spin-polarised): 1.7 min on 4 vCPUs (AMD EPYC).", "r²SCAN+rVV10 single point, 16 runs (spin-polarised, light settings): from 26 s (11 atoms, 80 k-points) to 3.4 min (22 atoms, 40 k-points) on 16 vCPUs, summing to 20 min.", "r²SCAN+rVV10 relaxation, with its SCF unconverged (11 atoms, 120 k-points, spin-polarised): 2.5 min on 16 vCPUs (Intel Xeon).", "r²SCAN+rVV10 relaxation, 4 runs (11 atoms, spin-polarised): from 58 s (288 k-points, 2 steps) to 21 min (120 k-points, 15 steps) on 16 vCPUs, summing to 33 min.", "r²SCAN+rVV10 single point (11 atoms, 60 k-points, light settings): 7 s on 4 vCPUs (AMD EPYC).", "r²SCAN+rVV10 single point, 5 runs (22 atoms, spin-polarised, light settings): from 12 s to 53 s (both of those: 30 k-points) on 16 vCPUs, summing to 2.0 min.", "r²SCAN+rVV10 relaxation (22 atoms, 144 k-points, spin-polarised, 5 steps): 1.7 min on 16 vCPUs (AMD EPYC).", "r²SCAN+rVV10 single point with band energies, 2 runs (11 atoms, 288 k-points, spin-polarised): 5.3 min (bands at 53 k-points) and 6.1 min (bands at 180 k-points) on 16 vCPUs (AMD EPYC).", "Together these used 19 vCPU-hours."]}}